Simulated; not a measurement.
{"formula": "GaAlP2S8", "space_group": "P222", "property": "spin–orbit splittings at the band edges", "method": {"name": "r²SCAN with spin–orbit coupling", "program": "dft", "known_error": "In our tests on 11 semiconductors with no atom heavier than tellurium, r²SCAN's split-off energies were typically 5% under the measured ones (in Carrier and Wei, arXiv:cond-mat/0403409), while its gaps are usually too narrow, and its spin splittings have had only one test against measurement (Sakano et al., arXiv:1205.3005)."}, "notes": ["The bands, and so the gap, were made self-consistent with spin–orbit coupling, with no atom moved.", "Coordinates of k are in the reciprocal axes of the conventional cell.", "The remaining notes are on the crystal's structure and ground state.", "The gap in r²SCAN+rVV10 is typically 20 to 30% too narrow, by our tests."], "caution": "The crystal's structure or ground state is in some doubt; see the notes after the results.", "structure": {"cell": {"a": 5.649, "b": 5.728, "c": 9.343}, "sites": [["Ga", "1a", 0, 0, 0], ["Al", "1f", 0.5, 0, 0.5], ["P", "1c", 0, 0.5, 0], ["P", "1d", 0, 0, 0.5], ["S", "4u", 0.2128, 0.2781, 0.1168], ["S", "4u", 0.2252, 0.2051, 0.6199]], "relaxed_in": "r²SCAN+rVV10", "starting_structure": "a calculated one, made by putting other elements into a structure from the Materials Project or the Crystallography Open Database and relaxing it with the learned potential PET-OMat"}, "values": {"r²SCAN_gap_without_the_coupling_eV": 2.92, "r²SCAN_gap_with_the_coupling_eV": 2.92, "valence_top_at": "zone-boundary point k = (0.5, 0, 0)", "conduction_bottom_at": "near k = (0.5, 0.38, 0)", "valence_spin_splitting_meV": 0, "valence_spin_splitting_coefficient_α_eV_Å": "under 0.05", "conduction_spin_splitting_meV": 0}, "ground_state": {"method": "r²SCAN+rVV10", "program": "dft", "energy_above_hull_meV_per_atom": 38, "magnetic_order": "none"}, "notes_on_the_results": {"notes": ["Without the coupling, neither edge is a threefold level that lies clear of the other bands, so no split-off energy is given.", "Spins at the valence edge: the band's two branches lie within 1 meV of each other. Near the zone-boundary point k = (0.5, 0, 0) they have no splitting that is linear in k, or one with a coefficient under 0.05 eV Å. The fit gives about 0.006, which is too small to be resolved here.", "Spins at the conduction edge: the band's two branches lie within 1 meV of each other. The edge lies 0.137 Å⁻¹ from the zone-boundary point k = (0.5, 0.5, 0), where time reversal makes them meet, and 22 meV lower than the band there. That is more than the splitting, so the edge has been moved by something else, and no linear coefficient describes it.", "The remaining notes are on the crystal's structure and ground state.", "The crystal's relaxation moved far from the starting structure."]}, "run_times": {"this_property": ["r²SCAN single point, 2 runs (12 atoms): 11 s (36 k-points) and 16 s (120 k-points) on 4 vCPUs (AMD EPYC).", "r²SCAN single point with band energies (12 atoms, 36 k-points, bands at 74 k-points): 11 s on 16 vCPUs (AMD EPYC).", "r²SCAN single point with band energies (12 atoms, 36 k-points, bands at 18 k-points): 13 s on 4 vCPUs (AMD EPYC).", "r²SCAN+SOC single point with band energies (12 atoms, 36 k-points, with a search for the band edges over many further k-points): 38 s on 16 vCPUs (AMD EPYC).", "Together these used 16 vCPU-minutes."]}}